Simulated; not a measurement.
{"step": "AlI3* → AlI2* + I*", "covered_by": "dmap*, 4 in the cell, or 2.2 a nm²", "abbreviations": {"dmap": "1-dimethylamino-2-propoxide, C5H12NO"}, "face": "θ-CuAl₂(001)", "about": "Part of a network of reactions for the thermal atomic layer deposition of CuAl2 on itself. The slab was cut from the crystal at rev-vdW-DF2's lattice (a = 6.044, c = 4.870 Å), and is 7.1 Å thick, with its lowest 55% of atoms held and Al outermost. In rev-vdW-DF2 it had the lowest surface energy of 29 endings of 9 low-index faces that aren't polar, each in its smallest cell, at chemical potentials midway between those of the film's equilibria with its two neighbouring solids. In rev-vdW-DF2's tests of this slab with Cl, CO and an adatom, a finer k-mesh than the energies' moved an energy of adsorption by up to 0.07 eV (5.8%), a wider cell (where the site was the same) by 0.02 eV (1.8%), and more held layers by 0.10 eV (8.0%), where the percentages are of those energies' mean size. The film is taken to be this form of the crystal, though it may grow in another, or be amorphous.", "method": "Plane-wave PAW DFT in our DFT code. rev-vdW-DF2 made the structures and vibrations, from starts that learned potentials proposed, and r²SCAN+rVV10, optB88-vdW and RPBE are single points on those structures. optB88-vdW is close kin to rev-vdW-DF2, so their agreement shows little. RPBE has no dispersion, so it binds large fragments too weakly, to the slab and to each other. A star marks what is adsorbed. Energies are electronic, with no zero-point energy unless they say so. PET-MAD ran with D3 dispersion. The slab is Al80Cu30, with its lowest 60 atoms held, in a cell of 1.83 nm² by 27.5 Å, with a dipole correction. Its k-mesh is 2×2 shifted for structures and 3×3 for energies, which are extrapolated from a Gaussian smearing of 0.2 eV. Each energy had a search for lower electronic states. rev-vdW-DF2's also tested for a magnet, and the other methods have spin only where it found one. In a bond or a structure the slab's atoms are marked (s) and the layer's (l), and z is from the slab's highest atom under the layer alone. Atoms count as bonded within 1.22 times the sum of their covalent radii plus 0.1 Å, and hollows of different stacking aren't told apart. Wavenumbers are with the slab held still, so by the reduced mass the stretch of a bond to one of its atoms is too low, by up to about half where that atom is much the lighter. The layer is held still too, so the stretch of a heavy atom's bond to one of its light atoms can be several times too low. The layer's copies are spectators, and whatever the equation names is added to them. Every structure has that same count, which stay whole on the slab but are arranged anew, and its energy is taken against the layer alone, as its own search arranged it, which needn't be the lowest way. What is added can squeeze the spectators into the rest of a small cell, which can cost more than on a wide face at this coverage. Only a metal atom that is added, bare or in a complex, may bond to spectators, and not if one of its ligands is their like. Any other bond to one counts as another species, and so as another step. Whether such a layer would form, or last at a process's temperature, isn't tested here. Each reactant and product is at its lowest found, in a cell of its own with the whole layer. But AlI3* was sought by landing the free molecule, so a lower form may lie behind a barrier. A path may pass through such a form, and the values still count from the given one.", "the_layer_alone_in_rev-vdW-DF2": {"copies_by_their_bonds": {"N to 1 Al; O to 2 Al": 2, "O to 2 Al": 1, "N to 1 Al; O to 1 Al": 1}, "it_rebuilds_the_face": "It moves atoms of the slab by up to about 0.8 Å."}, "search": "The learned potential PET-MAD began 18 scans and 40 guesses with the bonds half made, tried tops in 64 further arrangements of the spectators, and refined the lowest. DFT tried 1 of its lowest paths, and a lower one may exist. Moves between sites, of the spectators too, are taken to be faster than the step.", "known_errors": ["Against 15 barriers of small molecules on Ru, Rh, Ir and NiAl, derived from measurements (three are those of functionals that match molecular beams, one of them RPBE), the mean absolute error was 0.41 eV (46% of the mean size) in rev-vdW-DF2, 0.50 (55%) in r²SCAN+rVV10, 0.35 (39%) in optB88-vdW and 0.16 (18%) in RPBE. On average rev-vdW-DF2 put the 7 from the gas 0.56 eV (77%) too low, the 5 splittings on the surface 0.29 eV (31%) too low and the 3 recombinations 0.28 eV (22%) too high. In rev-vdW-DF2, 29 differences between them of over 0.2 eV (0.87 on average) were 58% off, and 86% had the right sign. So rev-vdW-DF2 missed our pass mark (0.2 eV and 25%, with differences under 50% off and 85% right in sign). RPBE met it. Trends between faces are barely tested. No measured case had a halogen, a precursor or a large ligand, or was on Mo or a silicide.", "In all 26 whole reactions that were checked against tabulated enthalpies (of metal halides, carbonyls and RuO₄), all four methods put the way from the gaseous precursor to the film too far uphill, by a mean 1.6 to 1.9 eV a molecule (47% to 57% of the mean size). Their spread doesn't show this error, and how it's shared among the steps is unknown.", "That check is of clean faces. Among spectators only two values were checked, water's binding among O on Ru and CO's barrier to burning among O on Rh (with 0.44 of a layer, against the measured 0.5), and the mean absolute error was 0.18 eV (20% of the mean size) in rev-vdW-DF2, 0.33 (37%) in r²SCAN+rVV10, 0.18 (21%) in optB88-vdW and 0.27 (30%) in RPBE. These are too few for a pass.", "A lower arrangement may exist. A fragment that is no step's reactant has seldom had such a start.", "Of 161 random states and tops on covered faces, a search twice as long from another seed found one lower by over 0.1 eV for 29 (18%), by 1.12 eV at most, and only a higher one for 25. It found one for 1 of the 2 that had none.", "In 14 random cases with no spin in the narrower cells, VASP's r²SCAN+rVV10 gave the saddles' heights over their two ends within 0.008 eV of this program's on average (1.0% of their mean size), and 0.04 eV at worst."], "outcome": "The top is a saddle that was converged on DFT's forces, with a negative curvature along its mode. DFT relaxations from its two sides gave the structures before and after it. Those could stop at 0.05 eV/Å, so either may be a shelf and no true minimum.", "top_above_the_reactants_eV": {"covered": {"r²SCAN+rVV10": 0.24, "optB88-vdW": 0.18}, "clean": {"rev-vdW-DF2": 0.1, "r²SCAN+rVV10": 0.19, "optB88-vdW": 0.13, "RPBE": 0.25}}, "top_above_the_free_molecule_eV": {"covered": {"rev-vdW-DF2": -1.92, "r²SCAN+rVV10": -2.04, "optB88-vdW": -2.12, "RPBE": -0.08, "range": "2.04 eV, 132% of their mean size (0.20 eV without RPBE)", "signs": "agree"}, "clean": {"rev-vdW-DF2": -2.08, "r²SCAN+rVV10": -1.95, "optB88-vdW": -2.14, "RPBE": -1.04}}, "rise_of_the_top_from_the_clean_face_eV": {"rev-vdW-DF2": 0.15, "r²SCAN+rVV10": -0.1, "optB88-vdW": 0.02, "RPBE": 0.96, "range": "1.06 eV, 345% of their mean size (0.25 eV without RPBE)", "signs": "differ"}, "rates": {"about": "By transition-state theory, at kT/h over the highest in free energy of the top and the two sides, with no tunnelling, diffusion or count of equivalent paths. Where two fragments meet, a constant is per site, and is to be multiplied by both coverages. The adsorbate's atoms vibrate harmonically on a rigid slab, with imaginary modes and those under 50 cm⁻¹ raised to that, which understates the entropy of what is loosely bound. They leave out the layer's own vibrations and the entropy of its arrangements. The products apart have no energy here, so no rise to them is counted.", "°C": [200, 300, 400], "forward": {"rev-vdW-DF2_zero_point_change_to_the_top_eV": -0.02, "rev-vdW-DF2_prefactor_over_the_top_at_300_°C_per_s": "5.9e+12", "log10_rate_constant_per_s": {"rev-vdW-DF2": [11.5, 11.7, 11.9], "r²SCAN+rVV10": [10.4, 10.8, 11.1], "optB88-vdW": [11.1, 11.4, 11.6], "RPBE": [11.5, 11.7, 11.9], "range": [1.1, 0.9, 0.8], "range_without_RPBE": [1.1, 0.9, 0.8]}}, "from_the_gas": {"about": "Of an ideal gas that is trapped at every collision, and then either leaves or takes this step, on 15 sites a nm². It assumes a free way to where the path begins, which may be a ready hole in the layer, so the real chance may be orders of magnitude lower.", "collisions_per_site_and_s_at_10_Pa": [4000.0, 3600.0, 3400.0], "log10_chance_per_collision_if_the_way_in_is_free": {"rev-vdW-DF2": [0.0, 0.0, 0.0], "r²SCAN+rVV10": [0.0, 0.0, 0.0], "optB88-vdW": [0.0, 0.0, 0.0], "RPBE": [-3.9, -3.9, -3.8], "range": [3.9, 3.9, 3.8], "range_without_RPBE": [0.0, 0.0, 0.0]}}}, "in_rev-vdW-DF2": {"apart": {"AlI3*": "Al to 1 Al; I to 1 Al"}, "along_the_path": {"before": {"eV_against_the_top_on_the_structures_mesh": -0.17, "parting_Al1–I3_Å": 2.77, "bonded": "Al to 1 Al; I to 1 Al"}, "top": {"eV_against_the_top_on_the_structures_mesh": 0.0, "parting_Al1–I3_Å": 3.36, "bonded": "Al to 2 Al; I to 1 Al (×2)"}, "after": {"eV_against_the_top_on_the_structures_mesh": -0.11, "parting_Al1–I3_Å": 4.16, "bonded": "Al to 2 Al; I to 1 Al (×2)"}}, "at_the_top": {"bonds_to_the_slab_Å": {"Al1–Al(s)": [2.54, 3.09], "I3–Al(s)": [2.77], "I4–Al(s)": [3.07]}, "own_bonds_Å": {"Al1–I2": 2.64, "Al1–I4": 2.75}, "bader_charge_e": -1.43, "bader_charges_e": {"Al1": 0.69, "I2": -0.72, "I3": -0.69, "I4": -0.7}, "work_function_eV": {"the_layer_alone": 2.15, "with_it": 3.1}, "wavenumbers_cm-1": "78i 34 39 47 49 56 60 61 82 91 196 331", "to_the_nearest_spectators_Å": ["I4–H(l) 2.83", "I2–H(l) 2.94", "I4–H(l) 3.10"], "structure_Å": "Al1 0.00 0.00 1.89; I2 0.11 1.50 4.05; I3 -2.91 -1.55 2.54; I4 1.39 -2.21 2.77; Al(s) 1.50 1.44 -0.39; Al(s) -0.66 -0.84 -0.42; Al(s) -3.69 -1.35 -0.12; Al(s) 1.49 -2.96 -0.20; H(l) 0.51 -4.83 2.18; H(l) -1.92 3.47 3.25; H(l) 4.38 -1.86 2.04"}}, "notes": ["Some of the clean face's values are from a cell of another width.", "The clean face's top is no saddle."], "doubts": ["The barrier to getting through the layer from the gas has no estimate here, and may be what limits this step.", "Some of these results are doubtful; see the notes after them."], "notes_on_the_results": {"doubts": ["AlI3*, with the layer, moves an atom of the slab by about 0.86 Å, so it doesn't simply lie on the face as that was cut.", "In rev-vdW-DF2 1 of 5 starts of AlI3* on the clean face didn't stay as they were. The lowest of those became AlI2* + I*, 0.08 eV above the given state, which may be short-lived.", "The top, with the layer, moves an atom of the slab by about 0.84 Å, so it doesn't simply lie on the face as that was cut."]}, "run_times": ["a search for a fragment's layers with the learned potential PET-MAD (300 atoms): 11,188 s on 16 vCPUs (AMD EPYC).", "anneals by molecular dynamics, and relaxations with a learned potential, and not DFT (186 atoms): 157 s on one shared H100.", "relaxations with a learned potential, and not DFT (186 atoms): 2 s on one shared H100.", "rev-vdW-DF2 relaxation of a slab in our DFT code, 4 runs (186 atoms): 207 to 376 s each on 16 vCPUs (AMD EPYC).", "rev-vdW-DF2 single point on a slab in our DFT code, with a search for lower electronic states, 3 runs (186 to 190 atoms): 115 to 1,079 s each on 16 vCPUs (AMD EPYC, Intel Xeon).", "a search for a fragment's poses with the learned potential PET-MAD (114 atoms): 741 s on 16 vCPUs (AMD EPYC).", "a search for a step's saddles with the learned potential PET-MAD, 2 runs (114 to 190 atoms): 907 to 3,358 s each on 16 vCPUs (Intel Xeon).", "a search for a fragment's poses among spectators with the learned potential PET-MAD (190 atoms): 4,257 s on 16 vCPUs (AMD EPYC).", "rev-vdW-DF2 search for a saddle and its ends in our DFT code, with the learned potential PET-MAD choosing the steps (190 atoms): 1,986 s on 16 vCPUs (Intel Xeon).", "r²SCAN+rVV10 single point on a slab in our DFT code, with a search for lower electronic states, 2 runs (186 to 190 atoms): 252 to 381 s each on 16 vCPUs (AMD EPYC).", "optB88-vdW single point on a slab in our DFT code, with a search for lower electronic states, 2 runs (186 to 190 atoms): 106 to 211 s each on 16 vCPUs (AMD EPYC, Intel Xeon).", "RPBE single point on a slab in our DFT code, with a search for lower electronic states, 2 runs (186 to 190 atoms): 84 to 273 s each on 16 vCPUs (AMD EPYC, Intel Xeon).", "rev-vdW-DF2 force constants of an adsorbate by finite differences in our DFT code (190 atoms): 884 s on 16 vCPUs (Intel Xeon)."]}